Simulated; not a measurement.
{"formula": "SrGa2Se4", "space_group": "Cccm", "property": "large polarons", "method": {"name": "r²SCAN+rVV10, by Fröhlich's model and Feynman's solution of it, from the band masses, the Born charges and the vibrations at Γ, with the response to a field in r²SCAN", "program": "dft", "known_error": "In our tests on six simple semiconductors and halides, the electrons' coupling lay within 20% of the value that follows from measurements in five (listed by Devreese, arXiv:cond-mat/0004497) and was half of it in CuCl (whose measured phonon we took from memory), and holes, edges of d or f bands and compounds of Pb, Bi or Po weren't tested."}, "notes": ["Spin–orbit coupling is left out. Where the edge is made of the p, d or f levels of Se, it can change a mass severalfold, and the other values change with the mass.", "Masses are in electron masses, at the polar phonons' energy from each band edge, and α is the Fröhlich coupling. The model leaves out short-range forces, which can trap a carrier whatever its α.", "Here k is in the reciprocal vectors of the cell that is given.", "The remaining notes are on the crystal's structure and ground state.", "The gap in r²SCAN+rVV10 is typically 20 to 30% too narrow, by our tests."], "caution": "The crystal's structure or ground state is in some doubt; see the notes after the results.", "structure": {"cell": {"a": 6.261, "b": 10.869, "c": 10.923}, "sites": [["Sr", "4a", 0, 0, 0.25], ["Ga", "8l", 0.0013, 0.2607, 0], ["Se", "8k", 0.25, 0.25, 0.1692], ["Se", "8l", 0.2349, 0.9189, 0]], "relaxed_in": "r²SCAN+rVV10", "starting_structure": "a calculated one from the Materials Project"}, "values": {"electron_frohlich_coupling": 0.982, "electron_polaron_binding_meV": 25, "electron_polaron_mass_m_e": 0.42, "hole_frohlich_coupling": null, "hole_polaron_binding_meV": null, "hole_polaron_mass_m_e": null, "mean_longitudinal_polar_phonon_meV": 25}, "ground_state": {"method": "r²SCAN+rVV10", "program": "dft", "energy_above_hull_meV_per_atom": 5, "magnetic_order": "none"}, "notes_on_the_results": {"notes": ["ε∞ is 5.82 and ε₀ is 9.74, and 1/ε∞ − 1/ε₀, as a mean over directions, is 0.0695. The longitudinal polar modes that screen most lie between 12 and 35 meV.", "Electrons, at the zone-boundary point k = (0, 1, 0): the conductivity mass is 0.36, and α uses ⟨√m⟩² = 0.36. Summed over the polar modes, α is 0.98, and with a mean phonon of 25 meV the length √(ħ/2mω) is 20.5 Å. The polaron is bound by 25.3 meV, and its mass is 0.42.", "Holes, at the zone-boundary point k = (0, 0, 0.5): the conductivity mass is 0.70, and α uses ⟨√m⟩² = 0.81, over 2 bands. Summed over the polar modes, α is 1.46, and with a mean phonon of 26 meV the length √(ħ/2mω) is 13.6 Å. The polaron is bound by 38.0 meV, and its mass is 0.97. With the band's anisotropy, the coupling is taken to add to the polaron's mass as α = 1.77 would in a round band. By direction and band, the masses run from about 0.34 to 2.2 or more, so one mass stands for them only roughly. None of these numbers for the holes counts as a value, since in r²SCAN+rVV10 another valley at a point near k = (0, 0.49, 0), or a flat stretch of the band, lies within 0.05 eV of their edge, and the model leaves that out.", "The remaining notes are on the crystal's structure and ground state.", "The crystal lies 5 meV per atom above another structure of this formula, one from OQMD in space group Fddd."]}, "run_times": {"this_property": ["r²SCAN+rVV10 finite-difference Γ-point phonons with their ground state (14 atoms, 48 k-points): 6.1 min on 16 vCPUs (AMD EPYC).", "r²SCAN DFPT permittivity and Born charges with their ground state (14 atoms, 48 k-points, 256-point k-mesh for the field's response in a reduced basis): 4.0 min on 16 vCPUs (AMD EPYC).", "r²SCAN+rVV10 single point with band energies, 2 runs (14 atoms, 32 k-points, bands at 56 k-points): 11 to 16 s each on 16 vCPUs (AMD EPYC).", "r²SCAN+rVV10 single point with band energies, 3 runs (14 atoms, 32 k-points, bands at 7 k-points): 15 to 19 s each on 4 vCPUs (AMD EPYC), summing to 49 s.", "Together these used 2.9 vCPU-hours."]}}